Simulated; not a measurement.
{"formula": "Ba2RuO2Se2", "space_group": "C2/m", "property": "a calculation that gave no result", "of": {"calculation": "magnetocrystalline anisotropy", "settings": {"functional": "r2SCAN", "self-consistent": false}}, "method": {"name": "magnetocrystalline anisotropy, for the crystal as relaxed in r²SCAN", "program": "dft"}, "notes": ["The remaining notes are on the crystal's structure and ground state.", "r²SCAN can choose the wrong magnetic order, or give one to a crystal that really has none."], "caution": "The crystal's structure or ground state is in some doubt; see the notes after the results.", "structure": {"cell": {"a": 12.358, "b": 4.033, "c": 7.229, "beta": 120.27}, "sites": [["Ba", "4i", 0.19, 0, 0.727], ["Ru", "2a", 0, 0, 0], ["O", "4i", 0.1737, 0, 0.0769], ["Se", "4i", 0.46, 0, 0.7372]], "relaxed_in": "r²SCAN", "starting_structure": "a calculated one from the Alexandria database"}, "ground_state": {"method": "r²SCAN", "program": "dft", "energy_above_hull_meV_per_atom": 57, "magnetic_order": "antiferromagnetic"}, "notes_on_the_results": {"notes": ["The anisotropy is not settled, since second variation couldn't be solved, and self-consistent runs alone aren't made for an order of so low a symmetry. The finest k-mesh has 36 points, with a smearing of 0.05 eV.", "The remaining notes are on the crystal's structure and ground state.", "Without a U, the gap in r²SCAN of a compound with moments on an open d shell can be several times too narrow.", "The ground state leaves out spin–orbit coupling, which is strong on Ru, and can change or remove the moments, and with them the order and any gap."]}, "run_times": {"this_calculation": ["r²SCAN single point with force-theorem magnetic anisotropy, stopped by an error (14 atoms, 36 k-points, spin-polarised): 33 s on 16 vCPUs (AMD EPYC).", "r²SCAN single point (14 atoms, 36 k-points, spin-polarised): 13 s on 16 vCPUs (AMD EPYC).", "pymatgen, Ewald sums of magnetic dipoles: 1 s on 4 vCPUs (AMD EPYC).", "Together these used 12 vCPU-minutes."]}}